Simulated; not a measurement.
{"material": "Mg3Pt", "space_group": "P6_3cm (185)", "method": "Plane-wave PAW DFT in our DFT code, on a perfect, fully ordered crystal, which may really be disordered, or stable only at another pressure or temperature. The main method, r²SCAN, relaxed it at 0 K within its space group, and searched its primitive cell for a lower electronic or magnetic state. Its Fermi surface is in r²SCAN, PBEsol, LAK (the meta-GGA of Lebeda, Aschebrock and Kümmel), HSE06 and r²SCAN with spin–orbit coupling, all from that structure and any moments, with no further search. Spin–orbit coupling is left out unless it's named. The interpolated bands were cut into sheets at a row of energies, for a thermal mean at 295 K, and Chambers's formula was summed over the electrons' semiclassical orbits on them, without magnetic breakdown. Except in any section on phonons, the scattering isn't calculated. Every state is assumed to have either the same mean free path λ or the same relaxation time, whose size then cancels from the weak-field Hall coefficient. In r²SCAN, PBEsol, LAK, HSE06 and r²SCAN with spin–orbit coupling the sheets are the program's coarser ones, since the run with the usual ones failed. The Hall tensors for assumed scattering in r²SCAN, PBEsol, LAK and HSE06, at 295 K, and any bands' parts of them, come instead from further runs, in which our own code summed the weak-field limit of Chambers's formula over the sheets' triangles, with no orbits. Those sheets were cut at the usual accuracy.", "definitions": "The Hall tensor R is that of E = (R B) × J, and is negative for electrons. Its mean is a third of its trace. The Hall density is 1/|eR|, from that mean, and counts the carriers only for a single round pocket. ρλ is the resistivity times an equal path, and its mean is that of the mean conductivity. The Hall mobility is the size of the mean R over the mean resistivity, so in an anisotropic metal it mixes directions. It's left out where the anisotropy is extreme, or puts it above the mobility for every choice of axes. The ballistic conductance is per area of the named plane. x lies along a, y in the plane of a and b, and z at right angles to both.", "tests": "Our tests, as shares of a Hall tensor's largest component (or of 0.5e-10 m³/C, if that is more), for assumed scattering: in the main method, finer meshes and sheets moved about 4,000 metals' tensors at 0 K by a median 0.3%, about one in 100 by over 10%, and the worst by 56%. Our own sum over the triangles stands in for the orbits where the usual sheets failed, where ρλ differs over tenfold between directions, or where the tensors at 0 and 295 K lie very far apart. In PBEsol, VASP with BoltzTraP2 repeated 131 cells of up to 8 atoms within a median 2.5% for equal paths and 5% for equal times, though a tenth were over about 20% off, and the worst 73%. The finer settings moved the mean transverse magnetoresistance at 100 T nm by a median 0.3% of itself and up to 20%, where it's over 0.001%. HSE06's k-mesh is twice as coarse as the others', and neither it nor the phonons' meshes were tested.", "lab_check": "Our Hall coefficients missed their lab check, which was fixed beforehand for equal paths. In 15 nonmagnetic compounds at room temperature, two of them silicides and none an aluminide, the main method's differed from the measured ones by a median 59%, with one sign wrong, and 5 of 14 elements' signs were wrong too. For equal times the compounds' differed by 57%, with no sign wrong. With the phonons' own scattering they differed by 39%, with no sign wrong, in the 14 that gave a value. Most of the measurements are of films or were read off figures, and three doubtful ones were left out. Other studies of three of our worst misses, which we looked for only afterwards, differ from those used by up to tenfold and lie nearer to ours, so these figures may overstate our errors up to twofold.", "series": ["Crystals in P6_3cm with 2+4+6+6 Mg and 6 X in the primitive cell: Hall coefficients"], "doubts": ["Some of these results are doubtful; see the notes after them."], "with_the_phonons'_scattering": "Its phonons weren't calculated, so its stability is unchecked too.", "Hall_coefficient_at_295_K_for_assumed_scattering_1e-10_m3_C": {"r²SCAN": {"equal_mean_free_paths": {"field along a": 0.603, "field along c": 0.119, "mean": 0.442}, "equal_relaxation_times": {"field along a": 3.85, "field along c": 0.757, "mean": 2.82}}, "PBEsol": {"equal_mean_free_paths": {"field along a": 0.608, "field along c": 0.097, "mean": 0.437}, "equal_relaxation_times": {"field along a": 3.2, "field along c": 0.842, "mean": 2.42}}, "LAK": {"equal_mean_free_paths": {"field along a": 0.694, "field along c": 0.112, "mean": 0.5}, "equal_relaxation_times": {"field along a": 4.02, "field along c": 0.718, "mean": 2.92}}, "HSE06": {"equal_mean_free_paths": {"field along a": 0.768, "field along c": -0.162, "mean": 0.458}, "equal_relaxation_times": {"field along a": 3.33, "field along c": 0.389, "mean": 2.35}}, "r²SCAN with spin–orbit coupling": {"equal_mean_free_paths": {"field along a": 0.467, "field along c": -0.34, "mean": 0.198}, "equal_relaxation_times": {"field along a": 4.48, "field along c": 1.68, "mean": 3.54}}}, "its_mean_for_equal_paths": {"sign": "All 5 methods with a value have it positive, though they share that assumption.", "range_across_methods_1e-10_m3_C": 0.302, "as_percent_of_their_mean_size": 74.0}, "from_that_mean": {"r²SCAN": {"sign": "as of holes", "Hall_density_1e22_per_cm3": 14.1, "Hall_density_per_atom": 2.65, "Hall_mobility_for_each_nm_of_path_cm2_V_s": 0.31}, "PBEsol": {"sign": "as of holes", "Hall_density_1e22_per_cm3": 14.3, "Hall_density_per_atom": 2.68, "Hall_mobility_for_each_nm_of_path_cm2_V_s": 0.32}, "LAK": {"sign": "as of holes", "Hall_density_1e22_per_cm3": 12.5, "Hall_density_per_atom": 2.34, "Hall_mobility_for_each_nm_of_path_cm2_V_s": 0.349}, "HSE06": {"sign": "as of holes", "Hall_density_1e22_per_cm3": 13.6, "Hall_density_per_atom": 2.56, "Hall_mobility_for_each_nm_of_path_cm2_V_s": 0.333}, "r²SCAN with spin–orbit coupling": {"sign": "as of holes", "Hall_density_1e22_per_cm3": 31.5, "Hall_density_per_atom": 5.92, "Hall_mobility_for_each_nm_of_path_cm2_V_s": 0.124}}, "by_band_in_r²SCAN_for_equal_paths": {"about": "The bands near the Fermi level, upwards in energy, but for those with next to no part. Two that a screw axis sticks together on a face of the zone count as one.", "bands": [{"percent_of_the_conductivity": 1.3, "part_of_the_mean_Hall_coefficient_1e-10_m3_C": 0.572}, {"percent_of_the_conductivity": 49.8, "part_of_the_mean_Hall_coefficient_1e-10_m3_C": 6.24}, {"percent_of_the_conductivity": 46.5, "part_of_the_mean_Hall_coefficient_1e-10_m3_C": -5.16}, {"percent_of_the_conductivity": 2.3, "part_of_the_mean_Hall_coefficient_1e-10_m3_C": -1.22}]}, "magnetoresistance": {"about": "The rise of the resistivity in a field, in % and to no finer than 0.001, for equal paths. It depends only on the field times the path. A mean is over fields and currents along x, y and z. These values have no lab check.", "transverse_mean": {"r²SCAN": {"100 T nm": 10.0, "1000 T nm": 150.0}, "PBEsol": {"100 T nm": 10.0, "1000 T nm": 150.0}, "LAK": {"100 T nm": 10.0, "1000 T nm": 150.0}, "HSE06": {"100 T nm": 10.0, "1000 T nm": 150.0}, "r²SCAN with spin–orbit coupling": {"100 T nm": 8.6, "1000 T nm": 140.0}}, "longitudinal_mean": {"r²SCAN": {"100 T nm": 4.3, "1000 T nm": 44.0}, "PBEsol": {"100 T nm": 4.5, "1000 T nm": 46.0}, "LAK": {"100 T nm": 4.2, "1000 T nm": 45.0}, "HSE06": {"100 T nm": 4.4, "1000 T nm": 45.0}, "r²SCAN with spin–orbit coupling": {"100 T nm": 3.1, "1000 T nm": 37.0}}, "in_r²SCAN_at_100_T_nm": {"field along x": {"current along x": 5.3, "current along y": 11.0, "current along z": 9.2}, "field along y": {"current along x": 11.0, "current along y": 5.3, "current along z": 9.4}, "field along z": {"current along x": 9.6, "current along y": 9.6, "current along z": 2.2}}}, "Fermi_surface": {"r²SCAN": {"rho_lambda_1e-16_ohm_m2": {"along a": 14.7, "along c": 13.4, "mean": 14.2}, "mean_speed_1e5_m_s": 6.66, "ballistic_conductance_1e15_S_m2": {"(0001)": 0.524, "(10-10)": 0.498, "(11-20)": 0.509, "(10-11)": 0.537}}, "PBEsol": {"rho_lambda_1e-16_ohm_m2": {"along a": 14.0, "along c": 13.1, "mean": 13.7}, "mean_speed_1e5_m_s": 6.63, "ballistic_conductance_1e15_S_m2": {"(0001)": 0.546, "(10-10)": 0.523, "(11-20)": 0.534, "(10-11)": 0.56}}, "LAK": {"rho_lambda_1e-16_ohm_m2": {"along a": 14.8, "along c": 13.4, "mean": 14.3}, "mean_speed_1e5_m_s": 6.73, "ballistic_conductance_1e15_S_m2": {"(0001)": 0.524, "(10-10)": 0.494, "(11-20)": 0.505, "(10-11)": 0.535}}, "HSE06": {"rho_lambda_1e-16_ohm_m2": {"along a": 14.1, "along c": 13.1, "mean": 13.8}, "mean_speed_1e5_m_s": 7.62, "ballistic_conductance_1e15_S_m2": {"(0001)": 0.54, "(10-10)": 0.516, "(11-20)": 0.528, "(10-11)": 0.556}}, "r²SCAN with spin–orbit coupling": {"rho_lambda_1e-16_ohm_m2": {"along a": 15.2, "along c": 17.8, "mean": 16.0}, "mean_speed_1e5_m_s": 6.34, "ballistic_conductance_1e15_S_m2": {"(0001)": 0.409, "(10-10)": 0.468, "(11-20)": 0.476, "(10-11)": 0.476}}}, "at_0_K": {"Hall_coefficient_1e-10_m3_C": {"r²SCAN": {"equal_mean_free_paths": {"field along a": 1.07, "field along c": -0.421, "mean": 0.57}, "equal_relaxation_times": {"field along a": 4.57, "field along c": 0.377, "mean": 3.17}}}, "largest_change_of_a_component_with_finer_meshes_and_sheets_in_r²SCAN": {"equal_mean_free_paths": {"1e-10_m3_C": 0.084, "percent_of_the_largest_component": 7.9}, "equal_relaxation_times": {"1e-10_m3_C": 0.019, "percent_of_the_largest_component": 0.4}}}, "copper_calculated_likewise": {"Hall_coefficient_at_295_K_1e-10_m3_C": {"with_the_phonons'_scattering": {"r²SCAN": -0.399, "PBEsol": -0.389, "RPBE": -0.477}, "equal_mean_free_paths": {"r²SCAN": -0.357, "PBEsol": -0.358, "LAK": -0.35, "HSE06": -0.375}, "equal_relaxation_times": {"r²SCAN": -0.452, "PBEsol": -0.453, "LAK": -0.444, "HSE06": -0.472}}, "transverse_magnetoresistance_at_100_T_nm_percent": {"r²SCAN": 0.027, "PBEsol": 0.027, "LAK": 0.027, "HSE06": 0.028}}, "structure_in_r²SCAN": {"conventional_cell": {"lengths_A": [7.911, 7.911, 8.3154], "angles_deg": [90.0, 90.0, 120.0]}, "primitive_vectors_A": [[7.911, 0.0, 0.0], [-3.9555, 6.8511, 0.0], [0.0, 0.0, 8.3154]], "fractional_sites": [["Mg", 0.0, 0.0, 0.0002], ["Mg", 0.0, 0.0, 0.5002], ["Mg", 0.3333, 0.6667, 0.1113], ["Mg", 0.6667, 0.3333, 0.6113], ["Mg", 0.3333, 0.6667, 0.6113], ["Mg", 0.6667, 0.3333, 0.1113], ["Mg", 0.2833, 0.0, 0.2389], ["Mg", 0.0, 0.2833, 0.2389], ["Mg", 0.7167, 0.7167, 0.2389], ["Mg", 0.7167, 0.0, 0.7389], ["Mg", 0.0, 0.7167, 0.7389], ["Mg", 0.2833, 0.2833, 0.7389], ["Mg", 0.3742, 0.0, 0.8961], ["Mg", 0.0, 0.3742, 0.8961], ["Mg", 0.6258, 0.6258, 0.8961], ["Mg", 0.6258, 0.0, 0.3961], ["Mg", 0.0, 0.6258, 0.3961], ["Mg", 0.3742, 0.3742, 0.3961], ["Pt", 0.3281, 0.0, 0.5679], ["Pt", 0.0, 0.3281, 0.5679], ["Pt", 0.6719, 0.6719, 0.5679], ["Pt", 0.6719, 0.0, 0.0679], ["Pt", 0.0, 0.6719, 0.0679], ["Pt", 0.3281, 0.3281, 0.0679]]}, "notes_on_the_results": {"doubts": ["In HSE06 the program warned of a possible lower state, with a gap or unpaired spins, though true metals can get that warning too. None was searched for.", "At 0 K, finer settings move r²SCAN's Hall tensor for equal paths by over 5% of its largest component.", "In r²SCAN its bands' parts of the mean Hall coefficient for equal paths nearly cancel, so unequal scattering could change even its sign.", "In r²SCAN with spin–orbit coupling the run for a better Hall tensor at 295 K gave no value, so it's that of the program's orbits, and may be 10% off or much more.", "In PBEsol the Hall tensor's terms change sharply with energy, which our row of energies may not resolve, so at 295 K it may be 10% off or more."]}, "run_times": ["r²SCAN relaxation of the crystal, with a search for lower electronic states, in our DFT code (24 atoms): 398 s on 32 vCPUs (AMD EPYC).", "r²SCAN Fermi sheets at 295 K, with their orbits in a magnetic field, in our DFT code, in which at least one calculation stopped for want of memory, 2 runs: 268 to 278 s each on 16 vCPUs (Intel Xeon).", "r²SCAN Fermi sheets at 295 K, with their orbits in a magnetic field, in our DFT code (24 atoms): 523 s on 32 vCPUs (Intel Xeon).", "r²SCAN Fermi sheets at 0 K, with their orbits in a magnetic field, in our DFT code (24 atoms): 371 s on 16 vCPUs (Intel Xeon).", "PBEsol Fermi sheets at 295 K, with their orbits in a magnetic field, in our DFT code, in which at least one calculation stopped for want of memory, 2 runs: 128 to 145 s each on 16 vCPUs (Intel Xeon).", "PBEsol Fermi sheets at 295 K, with their orbits in a magnetic field, in our DFT code (24 atoms): 182 s on 32 vCPUs (AMD EPYC).", "LAK Fermi sheets at 295 K, with their orbits in a magnetic field, in our DFT code, in which at least one calculation stopped for want of memory, 2 runs: 80 to 101 s each on 16 vCPUs (AMD EPYC).", "LAK Fermi sheets at 295 K, with their orbits in a magnetic field, in our DFT code (24 atoms): 183 s on 32 vCPUs (AMD EPYC).", "HSE06 Fermi sheets at 295 K, with their orbits in a magnetic field, in our DFT code, in which at least one calculation stopped for want of memory, 2 runs: 187 to 189 s each on 16 vCPUs (AMD EPYC, Intel Xeon).", "HSE06 Fermi sheets at 295 K, with their orbits in a magnetic field, in our DFT code (24 atoms): 300 s on 32 vCPUs (AMD EPYC).", "r²SCAN with spin–orbit coupling Fermi sheets at 295 K, with their orbits in a magnetic field, in our DFT code, in which at least one calculation stopped for want of memory, 2 runs: 395 to 555 s each on 16 vCPUs (Intel Xeon).", "r²SCAN with spin–orbit coupling Fermi sheets at 295 K, with their orbits in a magnetic field, in our DFT code, in which at least one calculation stopped for want of memory: 445 s on 32 vCPUs (Intel Xeon).", "r²SCAN with spin–orbit coupling Fermi sheets at 295 K, with their orbits in a magnetic field, in our DFT code (24 atoms): 548 s on 32 vCPUs (AMD EPYC).", "r²SCAN Fermi sheets at 0 K, with their orbits in a magnetic field, in our DFT code, in which at least one calculation stopped for want of memory: 208 s on 16 vCPUs (Intel Xeon).", "r²SCAN Fermi sheets at 0 K, with their orbits in a magnetic field, in our DFT code (24 atoms): 125 s on 32 vCPUs (AMD EPYC).", "r²SCAN Fermi sheets at 295 K, for the sum over their triangles, in our DFT code, in which at least one calculation stopped for want of memory: 230 s on 16 vCPUs (Intel Xeon).", "r²SCAN Fermi sheets at 295 K, for the sum over their triangles, in our DFT code, in which at least one calculation stopped for want of memory: 89 s on 32 vCPUs (AMD EPYC).", "r²SCAN Fermi sheets at 295 K, for the sum over their triangles, in our DFT code (24 atoms): 3,569 s on 32 vCPUs (Intel Xeon).", "PBEsol Fermi sheets at 295 K, for the sum over their triangles, in our DFT code, in which at least one calculation stopped for want of memory: 307 s on 16 vCPUs (Intel Xeon).", "PBEsol Fermi sheets at 295 K, for the sum over their triangles, in our DFT code, in which at least one calculation stopped for want of memory: 157 s on 32 vCPUs (Intel Xeon).", "PBEsol Fermi sheets at 295 K, for the sum over their triangles, in our DFT code (24 atoms): 1,527 s on 32 vCPUs (AMD EPYC).", "LAK Fermi sheets at 295 K, for the sum over their triangles, in our DFT code, in which at least one calculation stopped for want of memory: 278 s on 16 vCPUs (AMD EPYC).", "LAK Fermi sheets at 295 K, for the sum over their triangles, in our DFT code, in which at least one calculation stopped for want of memory: 176 s on 32 vCPUs (Intel Xeon).", "LAK Fermi sheets at 295 K, for the sum over their triangles, in our DFT code (24 atoms): 3,783 s on 32 vCPUs (Intel Xeon).", "HSE06 Fermi sheets at 295 K, for the sum over their triangles, in our DFT code, in which at least one calculation stopped for want of memory: 819 s on 16 vCPUs (Intel Xeon).", "HSE06 Fermi sheets at 295 K, for the sum over their triangles, in our DFT code, in which at least one calculation stopped for want of memory: 418 s on 32 vCPUs (AMD EPYC).", "HSE06 Fermi sheets at 295 K, for the sum over their triangles, in our DFT code (24 atoms): 3,363 s on 32 vCPUs (AMD EPYC).", "r²SCAN with spin–orbit coupling Fermi sheets at 295 K, for the sum over their triangles, in our DFT code, in which at least one calculation stopped for want of memory: 747 s on 16 vCPUs (Intel Xeon).", "r²SCAN with spin–orbit coupling Fermi sheets at 295 K, for the sum over their triangles, in our DFT code, in which at least one calculation stopped for want of memory, 2 runs: 262 to 317 s each on 32 vCPUs (AMD EPYC)."]}